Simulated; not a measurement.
{"formula": "LaPt5Ge2", "space_group": "Immm", "property": "orbital make-up of the electronic states", "method": {"name": "r²SCAN, with Löwdin's projections of the states", "program": "our DFT code", "known_error": "In our tests on 61 crystals, our DFT code and VASP agreed within 0.05 eV on a centre and 1 point on a share nine times in ten, but another choice of orbitals often changes a share by 10 to 60% of itself, and typically moves a centre by 0.1 eV, or by 0.3 for an early metal's d and 0.7 for a metal's p."}, "notes": ["Our DFT code projects the states on free atoms' orbitals, made orthogonal by Löwdin's method, and our own script averages over energy, so counts and shares are approximate.", "A shell's centre is the mean energy of the middle 80% of its filled states, over all its element's atoms, and its marks are the means around their 10% and 90% points. Its count includes its share of the bonds, so a formally empty shell has one too.", "Energies are from the Fermi level, and states are counted down to −12 eV, or −17 for La 5d, Ge 4s and Ge 4p. A shell may have gaps between its marks, so its centre is a mean and needn't be a level. Weight in a distant band can pull a mark far out, and the centre too.", "Densities of states are of both spins, and are converged to about 5%, except beside narrow peaks and in dips. Those at the Fermi level are averaged over about 0.1 eV, so beside a steep edge they take in its tail.", "The rest of the states lies in shells that aren't named, such as most elements' outer s, or in no orbital, as between the atoms. Most metals' empty p shells aren't projected on, so their neighbours' counts and shares take in part of that weight.", "The d shell of La is wide enough to take in part of the neighbours' states, so its weight in the filled states and at the Fermi level can be too high.", "The f shell of La is empty in the free atom, so its count is mixed in from other states, and its weight in the filled states and at the Fermi level depends much on the projection.", "These states are calculated without spin–orbit coupling, which would split Pt 5d."], "values": {"filled_shells": {"La 5d": {"electrons_per_atom": 2.1, "centre_eV": -3.26, "lower_mark_eV": -7.7, "upper_mark_eV": -0.6}, "La 4f": {"electrons_per_atom": 0.2, "centre_eV": -2.45, "lower_mark_eV": -5.5, "upper_mark_eV": -0.5}, "Pt 5d": {"electrons_per_atom": 9.0, "centre_eV": -3.8, "lower_mark_eV": -6.1, "upper_mark_eV": -1.7}, "Ge 4s": {"electrons_per_atom": 1.4, "centre_eV": -10.0, "lower_mark_eV": -11.6, "upper_mark_eV": -3.1}, "Ge 4p": {"electrons_per_atom": 2.8, "centre_eV": -4.87, "lower_mark_eV": -7.3, "upper_mark_eV": -1.1}}, "states_at_the_fermi_level_per_eV_per_atom": 0.45, "mean_states_per_eV_per_atom_in_ranges_from_the_fermi_level": {"−1.5 to 0 eV": 0.41, "−0.3 to 0 eV": 0.3, "0 to 0.3 eV": 0.58, "0 to 1.5 eV": 0.49}, "shares_at_the_fermi_level_percent": {"Pt 5d": 54, "Ge 4p": 18, "La 5d": 11, "La 4f": 2, "Ge 4s": 2, "the rest": 13}, "states_at_the_fermi_level_per_eV_per_atom_of_its_element": {"La 5d": 0.39, "La 4f": 0.073, "Pt 5d": 0.39, "Ge 4s": 0.031, "Ge 4p": 0.31}}, "structure": {"cell": {"a": 4.035, "b": 7.152, "c": 9.86}, "sites": [["La", "2a", 0, 0, 0], ["Pt", "2d", 0.5, 0, 0.5], ["Pt", "8l", 0, 0.1967, 0.3549], ["Ge", "4j", 0.5, 0, 0.2516]], "relaxed_in": "r²SCAN", "starting_structure": "a calculated one from the Alexandria database"}, "ground_state": {"method": "r²SCAN", "program": "our DFT code", "energy_above_hull_meV_per_atom": 30, "magnetic_order": "none"}, "notes_on_the_results": {"notes": ["Within 1.5 eV of the Fermi level the density of states, per eV and atom and averaged over about 0.1 eV, is highest (0.62) at +0.15 eV. Within 1.5 eV of the Fermi level it is lowest (0.26) at −0.20 eV."]}, "run_times": {"this_property": ["Our DFT code, r²SCAN single point with density of states (8 atoms, 10×10×10 k-mesh, 19×19×19 k-mesh for the density of states): 59 s on 16 vCPUs (AMD EPYC)."]}}